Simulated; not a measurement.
{"formula": "NbPt2", "space_group": "Immm", "property": "phonon-limited electrical resistivity", "method": {"name": "Harmonic phonons and their coupling to the electrons by linear response in PBEsol, with spin–orbit coupling, and then the Boltzmann equation, whose result our own script scales to the converged plasma energy", "program": "dft", "known_error": "In our tests on 16 heavy metals it gave 0.6 to 1.3 times the measured resistivities, and typically 0.85 times."}, "notes": ["The mesh of phonons stands for a supercell 11 Å wide. The electrons' smearing of 0.4 eV, with which the phonons were calculated, can hide a weak charge-density wave. For the sums over the Fermi surface, the phonons and their coupling were interpolated onto a much denser mesh.", "The resistivity that is given without an axis is the inverse of the conductivity's mean over directions, the mean free path is a mean too, and the plasma energy a root mean square.", "In our tests on 19 superconductors, which were without spin–orbit coupling, λ in PBEsol missed the value inferred from experiment by a factor of 1.4 on average.", "It's in PBEsol since the DFT code's linear response in r²SCAN doesn't take spin–orbit coupling."], "caution": "Some of these results are doubtful; see the notes after them.", "values": {"resistivity_300K_microohm_cm": 13, "resistivity_by_axis_300K_microohm_cm": {"a": 7.6, "b": 14, "c": 42}, "resistivity_rise_300K_percent_per_K": 0.36, "resistivity_77K_microohm_cm": 2.1, "resistivity_of_8nm_wire_along_best_of_three_axes_300K_microohm_cm": 12, "current_weighted_mean_free_path_300K_nm": 7.9, "drude_lifetime_300K_fs": 10, "electronic_thermal_conductivity_by_wiedemann_franz_300K_W_per_m_K": 55, "plasma_energy_eV": 5.9, "plasma_energy_by_axis_eV": {"a": 8.0, "b": 5.5, "c": 3.3}, "root_mean_square_fermi_speed_1e6_m_per_s": 0.63, "states_of_both_spins_at_fermi_level_per_eV_per_atom": 0.53, "electron_phonon_coupling_lambda": 0.4, "transport_electron_phonon_coupling": 0.43, "phonon_energy_below_which_half_of_the_transport_coupling_lies_meV": 17, "phonon_energy_below_which_half_of_the_resistivity_at_77K_lies_meV": 15}, "structure": {"cell": {"a": 2.808, "b": 3.969, "c": 8.519}, "sites": [["Nb", "2a", 0, 0, 0], ["Pt", "4i", 0, 0, 0.3356]], "relaxed_in": "r²SCAN", "starting_structure": "a measured one from the Crystallography Open Database"}, "ground_state": {"method": "r²SCAN", "program": "dft", "energy_above_hull_meV_per_atom": 0, "magnetic_order": "none"}, "notes_on_the_results": {"notes": ["The values aren't for the structure given, but for the one to which it relaxes again in PBEsol without spin–orbit coupling, where its volume is 1.8% smaller.", "In μΩ cm, the resistivity is 1207 times the transport coupling, λ_tr, over the square of the plasma energy in eV, times 0.96 for how fully 300 K excites the phonons, and times 0.94 for the rest: the current favours the states that scatter least, and the bands change within kT of the Fermi level. The rise with temperature and the value at 77 K are by Ziman's formula, which at 77 K lay 10 to 80% above the full Boltzmann equation in our tests.", "The wire is a square one along a, the best of three directions at right angles, whose walls scatter every electron diffusely. Wires in other directions may differ: in our two tests on cubic metals, they gave up to 7% more in NiAl, and about twice as much in ReO₃.", "The mean free path isn't scaled to the converged plasma energy, and its convergence with the mesh for the Fermi surface wasn't checked. With an eighth of the points on the mesh for the Fermi surface, the resistivity comes out 1% higher, and changes by up to 3% along single directions, and the wire's differs by 1%. The full mesh's density of states is within 3% of the converged one. The phonons' own mesh wasn't refined. At q = (0, 0.5, 0.5) and q = (0.5, 0, 0.5) in the reciprocal axes of the cell that is given, where a distortion would double the primitive cell, the phonons are merely interpolated, so an instability there could be missed.", "The remaining notes are on the crystal's structure and ground state.", "Learned potentials relaxed some other structures of this formula and put them higher, and DFT didn't calculate them, so one may still be lower."]}, "run_times": {"this_property": ["PBEsol single point (3 atoms, 200 k-points): 5 s on 4 vCPUs (AMD EPYC).", "PBEsol relaxation (3 atoms, 960 k-points, 5 steps): 11 s on 4 vCPUs (AMD EPYC).", "PBEsol relaxation (3 atoms, 4,608 k-points, 6 steps): 10 s on 16 vCPUs (AMD EPYC).", "PBEsol+SOC DFPT electron–phonon coupling with its ground state, Boltzmann resistivity and Eliashberg equations (3 atoms, 864 k-points, 32-point q-mesh, 16,384-point fine k- and q-mesh): 74 min on 60 vCPUs (AMD EPYC).", "Together these used 74 vCPU-hours."]}}